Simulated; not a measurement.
{"formula": "Na3LiU2Se6", "space_group": "C2/m", "property": "orbital make-up of the electronic states", "method": {"name": "r²SCAN+rVV10, with Löwdin's projections of the states", "program": "our DFT code", "known_error": "In our tests on 61 crystals, our DFT code and VASP agreed within 0.05 eV on a centre and 1 point on a share nine times in ten, but another choice of orbitals often changes a share by 10 to 60% of itself, and typically moves a centre by 0.1 eV, or by 0.3 for an early metal's d and 0.7 for a metal's p."}, "notes": ["Our DFT code projects the states on free atoms' orbitals, made orthogonal by Löwdin's method, and our own script averages over energy, so counts and shares are approximate.", "A shell's centre is the mean energy of the middle 80% of its filled states, over all its element's atoms, and its marks are the means around their 10% and 90% points. Its count includes its share of the bonds, so a formally empty shell has one too.", "Energies are from the Fermi level, and states are counted down to −12 eV, or −17 for U 6d and Se 4p. A shell may have gaps between its marks, so its centre is a mean and needn't be a level. Weight in a distant band can pull a mark far out, and the centre too.", "In reality the 5f states of U are much changed by spin–orbit coupling and by correlation, which are left out, so their figures are only a rough guide.", "Densities of states are of both spins, and are converged to about 5%, except beside narrow peaks and in dips. Those at the Fermi level are averaged over about 0.1 eV, so beside a steep edge they take in its tail.", "The rest of the states lies in shells that aren't named, such as most elements' outer s, or in no orbital, as between the atoms. Most metals' empty p shells aren't projected on, so their neighbours' counts and shares take in part of that weight.", "The d shell of U is wide enough to take in part of the neighbours' states, so its weight in the filled states and at the Fermi level can be too high.", "These states are calculated without spin–orbit coupling, which would split Se 4p.", "The remaining notes are on the crystal's structure and ground state.", "A partly filled 5f shell has several states in r²SCAN, and a calculation can end in one that is up to 0.1 eV per atom above the lowest, with another gap and another ranking of the magnetic orders.", "The ground state's moments on uranium are the spins alone, without the orbital moments that spin–orbit coupling brings. The real moments on uranium, and their order, may be quite different, or they may vanish.", "r²SCAN puts the filled 5f levels of uranium too high and the empty ones too low, which can close a gap, and then makes its magnetic order unreliable.", "The ground state's two gaps alone don't show whether spin–orbit coupling has inverted the bands.", "r²SCAN+rVV10 can give a metal moments that are too large, or that the real one lacks, and can choose the wrong order."], "caution": "The crystal's structure or ground state is in some doubt; see the notes after the results.", "values": {"filled_shells": {"U 6d": {"electrons_per_atom": 2.4, "centre_eV": null, "lower_mark_eV": null, "upper_mark_eV": -2.3}, "U 5f": {"electrons_per_atom": 2.9, "centre_eV": -1.07, "lower_mark_eV": -2.5, "upper_mark_eV": -0.3}, "Se 4p": {"electrons_per_atom": 4.7, "centre_eV": -2.78, "lower_mark_eV": -4.0, "upper_mark_eV": -1.8}}, "states_at_the_fermi_level_per_eV_per_atom": 0.19, "mean_states_per_eV_per_atom_in_ranges_from_the_fermi_level": {"−1.5 to 0 eV": 0.22, "−0.3 to 0 eV": 0.2, "0 to 0.3 eV": 0.21, "0 to 1.5 eV": 0.67}, "shares_at_the_fermi_level_percent": {"U 5f": 81, "Se 4p": 12, "U 6d": 5, "the rest": 3}, "states_at_the_fermi_level_per_eV_per_atom_of_its_element": {"U 6d": 0.059, "U 5f": 0.91, "Se 4p": 0.044}}, "structure": {"cell": {"a": 7.132, "b": 12.361, "c": 7.216, "beta": 109.23}, "sites": [["Na", "2a", 0, 0, 0], ["Na", "4g", 0, 0.337, 0], ["Li", "2d", 0, 0.5, 0.5], ["U", "4h", 0, 0.1672, 0.5], ["Se", "4i", 0.2355, 0, 0.7319], ["Se", "8j", 0.2481, 0.3294, 0.731]], "relaxed_in": "r²SCAN+rVV10", "starting_structure": "a calculated one from the Alexandria database"}, "ground_state": {"method": "r²SCAN+rVV10", "program": "our DFT code", "energy_above_hull_meV_per_atom": 3, "magnetic_order": "ferromagnetic", "kind_of_order_is_decided_in_this_method": false}, "notes_on_the_results": {"notes": ["Part of U 6d lies far down, among the s bands, which pull its lower mark down to −12.9 eV, and can pull its centre too, which comes out at −4.53 eV, so neither is given as a value.", "Within 1.5 eV of the Fermi level the density of states, per eV and atom and averaged over about 0.1 eV, is highest (2.45) at the upper end of that range. Unaveraged, it is under 0.002, as in a gap or a very light band, from about −1.53 to −0.88 eV.", "The remaining notes are on the crystal's structure and ground state.", "The magnetic order is undecided, since the lowest states are too close to rank with confidence.", "The ground state's bands, in r²SCAN+rVV10, touch or overlap only slightly, and that functional can close a real gap."]}, "run_times": {"this_property": ["Our DFT code, r²SCAN+rVV10 single point with density of states (12 atoms, 180 k-points, 1,210-point k-mesh for the density of states, spin-polarised): 4.8 min on 16 vCPUs (Intel Xeon)."]}}